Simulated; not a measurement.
{"formula": "ZrCrSi", "space_group": "I4/mmm", "property": "magnetic ground state among collinear orders", "method": {"name": "r²SCAN", "program": "dft", "known_error": "On metals of V to Ni other than oxides and halides in our tests, it told rightly whether a magnet has a net moment or is an antiferromagnet in 82 of 96, made strong magnets' net moments 14% too large on average, and gave moments to 13 of 22 that have no magnetic order. Its competing phases and elements may have used any of our builds. Put on one zero, their energies agreed within 0.13 meV per atom in nine of ten, but about one magnetic run in fifty ended in another state."}, "notes": ["The moments are spins alone, and a site's is that within a sphere whose radius is about 0.4 of its atom's shortest bond.", "r²SCAN puts the magnetic metals Cr, Fe and Co too low in energy beside many of their compounds, so one that has been made can seem unstable, most of all where that element is among its competing phases.", "Plain r²SCAN's moments in the antiferromagnetic metals that we tested were about right where the measured ones are large, but 1 to 2 μB too high where those are about 2 μB or less. Plain r²SCAN also gives moments, small or large, to many metals that have no magnetic order.", "r²SCAN's large moments on Cr made several metals' volumes over 5% too large in our tests."], "caution": "Some of these results are doubtful; see the notes after them.", "values": {"magnetic_order": "antiferromagnetic", "kind_of_order_is_decided_in_this_method": true, "net_moment_μB_per_formula_unit": 0.0, "site_moments_μB": {"Cr": [2.84, -2.84]}, "list_of_orders": [{"order": "the ground state's order (spins opposed in all of the Cr–Cr pairs at 2.65 Å and all at 7.08 Å)", "energy_meV_per_magnetic_atom": -500}, {"order": "spins opposed in all of the Cr–Cr pairs at 2.65 Å and none at 7.08 Å", "energy_meV_per_magnetic_atom": -457}, {"order": "spins opposed in half of the Cr–Cr pairs at 2.65 Å and none at 7.08 Å", "energy_meV_per_magnetic_atom": -202}, {"order": "spins opposed in half of the Cr–Cr pairs at 2.65 Å and half at 7.08 Å", "energy_meV_per_magnetic_atom": -159}, {"order": "parallel spins", "energy_meV_per_magnetic_atom": 0}]}, "structure": {"cell": {"a": 3.746, "c": 14.154}, "sites": [["Zr", "4e", 0, 0, 0.1765], ["Cr", "4c", 0, 0.5, 0], ["Si", "4e", 0, 0, 0.375]], "relaxed_in": "r²SCAN", "starting_structure": "a calculated one from the Alexandria database"}, "ground_state": {"method": "r²SCAN", "program": "dft", "energy_above_hull_meV_per_atom": 15}, "notes_on_the_results": {"notes": ["By their coarse meshes of k-points, the list's energies can be several meV off.", "The crystal lies 15 meV per atom above another structure of this formula, one built by analogy with a form of ZrVSi, in space group P4/nmm.", "Spins are opposed in all of the Cr–Cr pairs at 2.65 Å and in none at 3.75 Å. The spins form alternating (101) layers, 1.8 Å apart.", "This is the lowest state found from 22 collinear starts. The list's distances and energies, per Cr, are from rougher runs with fewer k-points, on one structure close to the final one. With the two compared states relaxed and with the full k-points, this state lies 365 meV per Cr below parallel spins. The list leaves out further states, from −30 up."]}}